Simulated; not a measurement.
{"series": "On the (111) face of a fluorite difluoride, Hacac hands one acac to a metal atom, and leaves with one of the surface's halogen atoms", "what_changes": "the compound", "about": "These values are gathered from the members' own records, and the series may have further members that aren't given here. A pair of members is compared in the methods that have both. The methods disagree on it if two put it in opposite orders, each by more than any stated margin, and it's otherwise too close to tell if one is within that margin. Signs are counted likewise. A percentage is null where the mean size is within the margin. Agreement between methods doesn't show that they're right.", "quantities": [{"quantity": "the barrier from the lowest earlier minimum on the surface to the saddle, in eV", "methods_and_checks": ["A model of a step in thermal atomic layer etching. Materials and reagents are varied systematically, so this pair needn't be a known or workable etch. A star marks what is bound to the surface. Each gas is the one written molecule, though some would condense or form dimers, as those of Al and Ga do strongly. Plane-wave PAW DFT on slabs in the DFT code, with no zero-point terms. A learned potential proposed the structures, r²SCAN+rVV10 converged them, and any other method is a single point on those. This sort missed our check against the temperatures at which chlorosilanes begin to exchange Cl for F on fluoride powders, which tests only an order. Over 14 cases, the path's highest point over the free reagent in r²SCAN+rVV10 put 16 of 22 like pairs (73%) in the measured order, where the mark was 75% and chance gives 50%. No other reagent or sort of surface was tested. Si(CH₃)₄, which doesn't react, lay above SiCl₄ on 5 of the 5 fluorides that have both values, where the mark was 5 of 6. No single step's measured barrier was found. RPBE has no dispersion term, so can put a state that dispersion binds, as it does a large adsorbed molecule, far too high. The methods' agreement is therefore also counted without it. A search with twice the effort and another seed led DFT to a highest saddle or a product over 0.1 eV lower in 8 of 28 repeated cases (by up to 1.19 eV), and to another sort of outcome in 3. On bare oxides alone, it found a lower one in 4 of 7. "], "members": [{"member": "BaF₂", "note": "F* + Hacac → acac* + HF. acac is acetylacetonate. H goes to a bridging F of the same Ba atom. In r²SCAN+rVV10 this path's own products lie 0.3 eV above the saddle. Its own record lists a doubt.", "r²SCAN+rVV10": 0.78, "HSE06-D3(BJ)": 0.84, "rev-vdW-DF2": 0.85, "RPBE": 0.94, "ωB97M-V": 0.79}, {"member": "CaF₂", "note": "F* + Hacac → acac* + HF. acac is acetylacetonate. H goes to a bridging F that isn't bonded to that Ca atom. In r²SCAN+rVV10 this path's own products lie 0.7 eV above the saddle. Its own record lists a doubt.", "r²SCAN+rVV10": 0.74, "HSE06-D3(BJ)": 0.75, "rev-vdW-DF2": 0.73, "RPBE": 0.8, "ωB97M-V": 0.84}, {"member": "SrF₂", "note": "F* + Hacac → acac* + HF. acac is acetylacetonate. H goes to a bridging F that isn't bonded to that Sr atom. In r²SCAN+rVV10 this path's own products lie 0.4 eV above the saddle. Its path's highest saddle is another motion's."}], "agreement": {"margin": 0.03, "all methods but RPBE": {"on_each_member's_sign": {"agree": 2, "disagree": 0}, "on_each_pair's_order": {"agree": 0, "disagree": 1}}, "all methods": {"on_each_member's_sign": {"agree": 2, "disagree": 0}, "on_each_pair's_order": {"agree": 0, "disagree": 1}}, "HSE06-D3(BJ) against r²SCAN+rVV10": {"on_each_member's_sign": {"agree": 2, "disagree": 0}, "on_each_pair's_order": {"agree": 1, "disagree": 0}, "mean_difference": 0.035, "mean_absolute_difference_as_percent_of_the_mean_size": 4.6, "mean_absolute_difference_in_changes_between_members_as_percent_of_their_mean_size": 125.0}, "rev-vdW-DF2 against r²SCAN+rVV10": {"on_each_member's_sign": {"agree": 2, "disagree": 0}, "on_each_pair's_order": {"agree": 1, "disagree": 0}, "mean_difference": 0.03, "mean_absolute_difference_as_percent_of_the_mean_size": 5.3, "mean_absolute_difference_in_changes_between_members_as_percent_of_their_mean_size": 200.0}, "ωB97M-V against r²SCAN+rVV10": {"on_each_member's_sign": {"agree": 2, "disagree": 0}, "on_each_pair's_order": {"agree": 0, "disagree": 1}, "mean_difference": 0.055, "mean_absolute_difference_as_percent_of_the_mean_size": 7.2, "mean_absolute_difference_in_changes_between_members_as_percent_of_their_mean_size": 225.0}, "RPBE against r²SCAN+rVV10": {"on_each_member's_sign": {"agree": 2, "disagree": 0}, "on_each_pair's_order": {"agree": 1, "disagree": 0}, "mean_difference": 0.11, "mean_absolute_difference_as_percent_of_the_mean_size": 14.5, "mean_absolute_difference_in_changes_between_members_as_percent_of_their_mean_size": 250.0}}}, {"quantity": "the largest rise on the whole way from the reactants to the products, any desorption included, in eV", "methods_and_checks": ["A model of a step in thermal atomic layer etching. Materials and reagents are varied systematically, so this pair needn't be a known or workable etch. A star marks what is bound to the surface. Each gas is the one written molecule, though some would condense or form dimers, as those of Al and Ga do strongly. Plane-wave PAW DFT on slabs in the DFT code, with no zero-point terms. A learned potential proposed the structures, r²SCAN+rVV10 converged them, and any other method is a single point on those. This sort missed our check against the temperatures at which chlorosilanes begin to exchange Cl for F on fluoride powders, which tests only an order. Over 14 cases, the path's highest point over the free reagent in r²SCAN+rVV10 put 16 of 22 like pairs (73%) in the measured order, where the mark was 75% and chance gives 50%. No other reagent or sort of surface was tested. Si(CH₃)₄, which doesn't react, lay above SiCl₄ on 5 of the 5 fluorides that have both values, where the mark was 5 of 6. No single step's measured barrier was found. RPBE has no dispersion term, so can put a state that dispersion binds, as it does a large adsorbed molecule, far too high. The methods' agreement is therefore also counted without it. A search with twice the effort and another seed led DFT to a highest saddle or a product over 0.1 eV lower in 8 of 28 repeated cases (by up to 1.19 eV), and to another sort of outcome in 3. On bare oxides alone, it found a lower one in 4 of 7. "], "members": [{"member": "BaF₂", "note": "F* + Hacac → acac* + HF. acac is acetylacetonate. H goes to a bridging F of the same Ba atom. In r²SCAN+rVV10 this path's own products lie 0.3 eV above the saddle. Its own record lists a doubt.", "r²SCAN+rVV10": 1.11, "HSE06-D3(BJ)": 1.1, "rev-vdW-DF2": 1.09, "RPBE": 1.03, "ωB97M-V": 1.04}, {"member": "CaF₂", "note": "F* + Hacac → acac* + HF. acac is acetylacetonate. H goes to a bridging F that isn't bonded to that Ca atom. In r²SCAN+rVV10 this path's own products lie 0.7 eV above the saddle. Its own record lists a doubt.", "r²SCAN+rVV10": 1.44, "HSE06-D3(BJ)": 1.33, "rev-vdW-DF2": 1.35, "RPBE": 1.27, "ωB97M-V": 1.36}, {"member": "SrF₂", "note": "F* + Hacac → acac* + HF. acac is acetylacetonate. H goes to a bridging F that isn't bonded to that Sr atom. In r²SCAN+rVV10 this path's own products lie 0.4 eV above the saddle. Its own record lists a doubt.", "r²SCAN+rVV10": 1.3, "HSE06-D3(BJ)": 1.25, "rev-vdW-DF2": 1.25, "RPBE": 1.18, "ωB97M-V": 1.24}], "agreement": {"margin": 0.03, "all methods but RPBE": {"on_each_member's_sign": {"agree": 3, "disagree": 0}, "on_each_pair's_order": {"agree": 3, "disagree": 0}}, "all methods": {"on_each_member's_sign": {"agree": 3, "disagree": 0}, "on_each_pair's_order": {"agree": 3, "disagree": 0}}, "HSE06-D3(BJ) against r²SCAN+rVV10": {"on_each_member's_sign": {"agree": 3, "disagree": 0}, "on_each_pair's_order": {"agree": 3, "disagree": 0}, "mean_difference": -0.0567, "mean_absolute_difference_as_percent_of_the_mean_size": 4.4, "mean_absolute_difference_in_changes_between_members_as_percent_of_their_mean_size": 30.3}, "rev-vdW-DF2 against r²SCAN+rVV10": {"on_each_member's_sign": {"agree": 3, "disagree": 0}, "on_each_pair's_order": {"agree": 3, "disagree": 0}, "mean_difference": -0.0533, "mean_absolute_difference_as_percent_of_the_mean_size": 4.2, "mean_absolute_difference_in_changes_between_members_as_percent_of_their_mean_size": 21.2}, "ωB97M-V against r²SCAN+rVV10": {"on_each_member's_sign": {"agree": 3, "disagree": 0}, "on_each_pair's_order": {"agree": 3, "disagree": 0}, "mean_difference": -0.07, "mean_absolute_difference_as_percent_of_the_mean_size": 5.5, "mean_absolute_difference_in_changes_between_members_as_percent_of_their_mean_size": 6.1}, "RPBE against r²SCAN+rVV10": {"on_each_member's_sign": {"agree": 3, "disagree": 0}, "on_each_pair's_order": {"agree": 3, "disagree": 0}, "mean_difference": -0.123, "mean_absolute_difference_as_percent_of_the_mean_size": 9.6, "mean_absolute_difference_in_changes_between_members_as_percent_of_their_mean_size": 27.3}}}, {"quantity": "the saddle's energy from the gas, in eV", "methods_and_checks": ["A model of a step in thermal atomic layer etching. Materials and reagents are varied systematically, so this pair needn't be a known or workable etch. A star marks what is bound to the surface. Each gas is the one written molecule, though some would condense or form dimers, as those of Al and Ga do strongly. Plane-wave PAW DFT on slabs in the DFT code, with no zero-point terms. A learned potential proposed the structures, r²SCAN+rVV10 converged them, and any other method is a single point on those. This sort missed our check against the temperatures at which chlorosilanes begin to exchange Cl for F on fluoride powders, which tests only an order. Over 14 cases, the path's highest point over the free reagent in r²SCAN+rVV10 put 16 of 22 like pairs (73%) in the measured order, where the mark was 75% and chance gives 50%. No other reagent or sort of surface was tested. Si(CH₃)₄, which doesn't react, lay above SiCl₄ on 5 of the 5 fluorides that have both values, where the mark was 5 of 6. No single step's measured barrier was found. RPBE has no dispersion term, so can put a state that dispersion binds, as it does a large adsorbed molecule, far too high. The methods' agreement is therefore also counted without it. A search with twice the effort and another seed led DFT to a highest saddle or a product over 0.1 eV lower in 8 of 28 repeated cases (by up to 1.19 eV), and to another sort of outcome in 3. On bare oxides alone, it found a lower one in 4 of 7. "], "members": [{"member": "BaF₂", "note": "F* + Hacac → acac* + HF. acac is acetylacetonate. H goes to a bridging F of the same Ba atom. In r²SCAN+rVV10 this path's own products lie 0.3 eV above the saddle. Its own record lists a doubt.", "r²SCAN+rVV10": -0.07, "HSE06-D3(BJ)": -0.06, "rev-vdW-DF2": 0.15, "RPBE": 1.01, "ωB97M-V": -0.1}, {"member": "CaF₂", "note": "F* + Hacac → acac* + HF. acac is acetylacetonate. H goes to a bridging F that isn't bonded to that Ca atom. In r²SCAN+rVV10 this path's own products lie 0.7 eV above the saddle. Its own record lists a doubt.", "r²SCAN+rVV10": -0.16, "HSE06-D3(BJ)": -0.15, "rev-vdW-DF2": 0.04, "RPBE": 0.96, "ωB97M-V": -0.06}, {"member": "SrF₂", "note": "F* + Hacac → acac* + HF. acac is acetylacetonate. H goes to a bridging F that isn't bonded to that Sr atom. In r²SCAN+rVV10 this path's own products lie 0.4 eV above the saddle. Its path's highest saddle is another motion's."}], "agreement": {"margin": 0.03, "all methods but RPBE": {"on_each_member's_sign": {"agree": 0, "disagree": 2}, "on_each_pair's_order": {"agree": 0, "disagree": 1}}, "all methods": {"on_each_member's_sign": {"agree": 0, "disagree": 2}, "on_each_pair's_order": {"agree": 0, "disagree": 1}}, "HSE06-D3(BJ) against r²SCAN+rVV10": {"on_each_member's_sign": {"agree": 2, "disagree": 0}, "on_each_pair's_order": {"agree": 1, "disagree": 0}, "mean_difference": 0.01, "mean_absolute_difference_as_percent_of_the_mean_size": 8.7, "mean_absolute_difference_in_changes_between_members_as_percent_of_their_mean_size": 0.0}, "rev-vdW-DF2 against r²SCAN+rVV10": {"on_each_member's_sign": {"agree": 0, "disagree": 2}, "on_each_pair's_order": {"agree": 1, "disagree": 0}, "mean_difference": 0.21, "mean_absolute_difference_as_percent_of_the_mean_size": 182.6, "mean_absolute_difference_in_changes_between_members_as_percent_of_their_mean_size": 22.2}, "ωB97M-V against r²SCAN+rVV10": {"on_each_member's_sign": {"agree": 2, "disagree": 0}, "on_each_pair's_order": {"agree": 0, "disagree": 1}, "mean_difference": 0.035, "mean_absolute_difference_as_percent_of_the_mean_size": 56.5, "mean_absolute_difference_in_changes_between_members_as_percent_of_their_mean_size": 144.4}, "RPBE against r²SCAN+rVV10": {"on_each_member's_sign": {"agree": 0, "disagree": 2}, "on_each_pair's_order": {"agree": 1, "disagree": 0}, "mean_difference": 1.1, "mean_absolute_difference_as_percent_of_the_mean_size": 956.5, "mean_absolute_difference_in_changes_between_members_as_percent_of_their_mean_size": 44.4}}}, {"quantity": "the adsorption energy, in eV", "methods_and_checks": ["A model of a step in thermal atomic layer etching. Materials and reagents are varied systematically, so this pair needn't be a known or workable etch. A star marks what is bound to the surface. Each gas is the one written molecule, though some would condense or form dimers, as those of Al and Ga do strongly. Plane-wave PAW DFT on slabs in the DFT code, with no zero-point terms. A learned potential proposed the structures, r²SCAN+rVV10 converged them, and any other method is a single point on those. This sort missed our check against the temperatures at which chlorosilanes begin to exchange Cl for F on fluoride powders, which tests only an order. Over 14 cases, the path's highest point over the free reagent in r²SCAN+rVV10 put 16 of 22 like pairs (73%) in the measured order, where the mark was 75% and chance gives 50%. No other reagent or sort of surface was tested. Si(CH₃)₄, which doesn't react, lay above SiCl₄ on 5 of the 5 fluorides that have both values, where the mark was 5 of 6. No single step's measured barrier was found. RPBE has no dispersion term, so can put a state that dispersion binds, as it does a large adsorbed molecule, far too high. The methods' agreement is therefore also counted without it. A search with twice the effort and another seed led DFT to a highest saddle or a product over 0.1 eV lower in 8 of 28 repeated cases (by up to 1.19 eV), and to another sort of outcome in 3. On bare oxides alone, it found a lower one in 4 of 7. "], "members": [{"member": "BaF₂", "note": "F* + Hacac → acac* + HF. acac is acetylacetonate. Its own record lists a doubt.", "r²SCAN+rVV10": -0.85, "HSE06-D3(BJ)": -0.91, "rev-vdW-DF2": -0.7, "RPBE": 0.07, "ωB97M-V": -0.88}, {"member": "CaF₂", "note": "F* + Hacac → acac* + HF. acac is acetylacetonate. Its own record lists a doubt.", "r²SCAN+rVV10": -0.9, "HSE06-D3(BJ)": -0.9, "rev-vdW-DF2": -0.7, "RPBE": 0.17, "ωB97M-V": -0.9}, {"member": "SrF₂", "note": "F* + Hacac → acac* + HF. acac is acetylacetonate. Its own record lists a doubt.", "r²SCAN+rVV10": -0.9, "HSE06-D3(BJ)": -0.93, "rev-vdW-DF2": -0.72, "RPBE": 0.1, "ωB97M-V": -0.91}], "agreement": {"margin": 0.03, "all methods but RPBE": {"on_each_member's_sign": {"agree": 3, "disagree": 0}, "on_each_pair's_order": {"agree": 0, "disagree": 0, "too_close_to_tell": 3}}, "all methods": {"on_each_member's_sign": {"agree": 0, "disagree": 3}, "on_each_pair's_order": {"agree": 0, "disagree": 1, "too_close_to_tell": 2}}, "HSE06-D3(BJ) against r²SCAN+rVV10": {"on_each_member's_sign": {"agree": 3, "disagree": 0}, "on_each_pair's_order": {"agree": 0, "disagree": 0, "too_close_to_tell": 3}, "mean_difference": -0.03, "mean_absolute_difference_as_percent_of_the_mean_size": 3.4, "mean_absolute_difference_in_changes_between_members_as_percent_of_their_mean_size": 120.0}, "rev-vdW-DF2 against r²SCAN+rVV10": {"on_each_member's_sign": {"agree": 3, "disagree": 0}, "on_each_pair's_order": {"agree": 0, "disagree": 0, "too_close_to_tell": 3}, "mean_difference": 0.177, "mean_absolute_difference_as_percent_of_the_mean_size": 20.0, "mean_absolute_difference_in_changes_between_members_as_percent_of_their_mean_size": 100.0}, "ωB97M-V against r²SCAN+rVV10": {"on_each_member's_sign": {"agree": 3, "disagree": 0}, "on_each_pair's_order": {"agree": 0, "disagree": 0, "too_close_to_tell": 3}, "mean_difference": -0.0133, "mean_absolute_difference_as_percent_of_the_mean_size": 1.5, "mean_absolute_difference_in_changes_between_members_as_percent_of_their_mean_size": 60.0}, "RPBE against r²SCAN+rVV10": {"on_each_member's_sign": {"agree": 0, "disagree": 3}, "on_each_pair's_order": {"agree": 0, "disagree": 1, "too_close_to_tell": 2}, "mean_difference": 0.997, "mean_absolute_difference_as_percent_of_the_mean_size": 112.8, "mean_absolute_difference_in_changes_between_members_as_percent_of_their_mean_size": 300.0}}}, {"quantity": "the reaction energy, in eV", "methods_and_checks": ["A model of a step in thermal atomic layer etching. Materials and reagents are varied systematically, so this pair needn't be a known or workable etch. A star marks what is bound to the surface. Each gas is the one written molecule, though some would condense or form dimers, as those of Al and Ga do strongly. Plane-wave PAW DFT on slabs in the DFT code, with no zero-point terms. A learned potential proposed the structures, r²SCAN+rVV10 converged them, and any other method is a single point on those. This sort missed our check against the temperatures at which chlorosilanes begin to exchange Cl for F on fluoride powders, which tests only an order. Over 14 cases, the path's highest point over the free reagent in r²SCAN+rVV10 put 16 of 22 like pairs (73%) in the measured order, where the mark was 75% and chance gives 50%. No other reagent or sort of surface was tested. Si(CH₃)₄, which doesn't react, lay above SiCl₄ on 5 of the 5 fluorides that have both values, where the mark was 5 of 6. No single step's measured barrier was found. RPBE has no dispersion term, so can put a state that dispersion binds, as it does a large adsorbed molecule, far too high. The methods' agreement is therefore also counted without it. A search with twice the effort and another seed led DFT to a highest saddle or a product over 0.1 eV lower in 8 of 28 repeated cases (by up to 1.19 eV), and to another sort of outcome in 3. On bare oxides alone, it found a lower one in 4 of 7. "], "members": [{"member": "BaF₂", "note": "F* + Hacac → acac* + HF. acac is acetylacetonate. Its own record lists a doubt.", "r²SCAN+rVV10": 0.26, "HSE06-D3(BJ)": 0.19, "rev-vdW-DF2": 0.39, "RPBE": 1.03, "ωB97M-V": 0.16}, {"member": "CaF₂", "note": "F* + Hacac → acac* + HF. acac is acetylacetonate. Its own record lists a doubt.", "r²SCAN+rVV10": 0.54, "HSE06-D3(BJ)": 0.43, "rev-vdW-DF2": 0.65, "RPBE": 1.27, "ωB97M-V": 0.46}, {"member": "SrF₂", "note": "F* + Hacac → acac* + HF. acac is acetylacetonate. Its own record lists a doubt.", "r²SCAN+rVV10": 0.4, "HSE06-D3(BJ)": 0.32, "rev-vdW-DF2": 0.53, "RPBE": 1.18, "ωB97M-V": 0.32}], "agreement": {"margin": 0.03, "all methods but RPBE": {"on_each_member's_sign": {"agree": 3, "disagree": 0}, "on_each_pair's_order": {"agree": 3, "disagree": 0}}, "all methods": {"on_each_member's_sign": {"agree": 3, "disagree": 0}, "on_each_pair's_order": {"agree": 3, "disagree": 0}}, "HSE06-D3(BJ) against r²SCAN+rVV10": {"on_each_member's_sign": {"agree": 3, "disagree": 0}, "on_each_pair's_order": {"agree": 3, "disagree": 0}, "mean_difference": -0.0867, "mean_absolute_difference_as_percent_of_the_mean_size": 21.7, "mean_absolute_difference_in_changes_between_members_as_percent_of_their_mean_size": 14.3}, "rev-vdW-DF2 against r²SCAN+rVV10": {"on_each_member's_sign": {"agree": 3, "disagree": 0}, "on_each_pair's_order": {"agree": 3, "disagree": 0}, "mean_difference": 0.123, "mean_absolute_difference_as_percent_of_the_mean_size": 30.8, "mean_absolute_difference_in_changes_between_members_as_percent_of_their_mean_size": 7.1}, "ωB97M-V against r²SCAN+rVV10": {"on_each_member's_sign": {"agree": 3, "disagree": 0}, "on_each_pair's_order": {"agree": 3, "disagree": 0}, "mean_difference": -0.0867, "mean_absolute_difference_as_percent_of_the_mean_size": 21.7, "mean_absolute_difference_in_changes_between_members_as_percent_of_their_mean_size": 7.1}, "RPBE against r²SCAN+rVV10": {"on_each_member's_sign": {"agree": 3, "disagree": 0}, "on_each_pair's_order": {"agree": 3, "disagree": 0}, "mean_difference": 0.76, "mean_absolute_difference_as_percent_of_the_mean_size": 190.0, "mean_absolute_difference_in_changes_between_members_as_percent_of_their_mean_size": 17.9}}}]}